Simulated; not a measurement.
{"material": "amorphous Ti₆₅Zr₂₇Si₈ oxide", "nominal_atomic_percent": {"O": 66.67, "Si": 2.67, "Ti": 21.67, "Zr": 9.0}, "how_its_cells_were_made": "The learned potential PET-MAD-S 1.6 cooled 6 melts of about 100 atoms (starting temperature 3100 to 3900 K) at 69 to 86 K/ps, with its pressure corrected to DFT's, to 45% of their starting temperature, and then to 300 K in a few ps. VASP, in r²SCAN+rVV10 without spin, then relaxed each glass's atoms and volume at 0 K. Springs kept the hot anions from pairing. So fast a quench leaves more disorder than a real glass has, and the composition may really crystallise or unmix.", "cell": "Number 5 of 5. One cell's values scatter about the glass's.", "atoms_in_the_cell": {"O": 66, "Si": 3, "Ti": 21, "Zr": 9}, "structure": {"method": "A learned potential's quench, last relaxed in r²SCAN+rVV10 by our DFT code.", "cubic_cell_side_angstrom": 10.474, "positions_angstrom": {"O": [[0.3, 9.18, 1.07], [0.1, 1.7, 3.77], [0.84, 6.63, 3.06], [4.07, 1.07, 8.78], [6.44, 6.54, 8.43], [9.5, 3.52, 2.19], [7.64, 8.15, 1.46], [7.45, 5.72, 0.41], [0.69, 7.7, 5.53], [1.23, 9.5, 4.01], [7.74, 9.09, 7.54], [1.69, 0.68, 5.9], [6.12, 2.11, 5.62], [2.71, 8.3, 2.47], [0.4, 2.55, 6.97], [2.75, 6.04, 0.49], [1.94, 1.37, 0.95], [1.21, 5.13, 7.47], [9.32, 9.59, 3.15], [9.08, 4.54, 8.86], [10.36, 2.77, 10.22], [4.11, 0.73, 5.72], [2.63, 3.76, 4.12], [8.65, 7.79, 9.63], [8.52, 7.9, 5.22], [5.8, 3.99, 7.44], [3.48, 6.15, 3.4], [8.49, 2.82, 6.1], [9.62, 10.43, 5.84], [4.39, 0.25, 0.94], [8.45, 6.1, 3.09], [7.72, 2.72, 0.37], [7.62, 10.05, 10.2], [3.82, 5.63, 7.97], [1.57, 0.57, 8.77], [4.97, 2.2, 3.18], [6.43, 9.98, 5.32], [3.08, 3.41, 6.63], [0.1, 9.16, 7.92], [9.54, 6.6, 7.5], [10.18, 5.88, 0.98], [5.27, 7.61, 1.0], [2.56, 3.49, 9.46], [5.74, 4.91, 2.12], [9.44, 1.0, 1.38], [2.76, 8.62, 7.82], [5.17, 2.57, 0.44], [7.87, 5.31, 6.19], [3.48, 8.5, 5.09], [10.31, 4.14, 4.72], [3.27, 3.66, 1.73], [2.62, 6.14, 5.8], [6.8, 0.31, 2.19], [5.24, 4.85, 9.85], [6.01, 7.43, 3.56], [7.48, 3.75, 3.86], [7.92, 1.17, 4.25], [5.99, 7.39, 6.18], [5.17, 4.67, 4.91], [4.7, 9.87, 3.41], [6.46, 1.33, 8.05], [2.85, 8.82, 0.1], [0.7, 6.96, 9.49], [2.61, 1.05, 3.28], [5.23, 9.35, 9.34], [9.14, 0.82, 8.15]], "Si": [[2.74, 4.97, 6.91], [5.4, 5.31, 8.28], [9.25, 2.54, 0.89]], "Ti": [[6.5, 4.15, 0.66], [6.88, 6.62, 2.26], [8.93, 2.72, 4.15], [4.12, 4.51, 3.43], [9.95, 9.0, 4.78], [3.31, 9.72, 9.05], [3.48, 4.54, 0.13], [9.48, 6.13, 9.66], [4.14, 8.93, 1.6], [7.8, 7.18, 6.64], [1.5, 2.08, 9.84], [6.71, 3.98, 5.5], [8.98, 9.52, 8.75], [3.8, 1.84, 1.83], [5.4, 8.46, 4.92], [9.99, 5.34, 2.77], [0.42, 0.66, 7.25], [6.03, 0.83, 3.9], [2.97, 10.29, 4.65], [2.26, 7.23, 4.27], [8.23, 9.9, 1.68]], "Zr": [[0.74, 0.22, 2.38], [9.67, 4.42, 6.98], [5.9, 0.87, 9.96], [4.66, 2.09, 7.11], [1.12, 7.37, 7.47], [6.61, 7.97, 9.97], [1.4, 2.61, 5.04], [1.29, 7.44, 1.01], [7.72, 0.79, 6.45]]}}, "density": {"method": "The volume that VASP's r²SCAN+rVV10 gave after the learned potential's quench.", "known_error": "It was 4% from the measured density (root mean square) in 45 oxide glasses and dense films.", "g_per_cm3": 4.29}, "thermal_conductivity": {"method": "Calculated by the harmonic theory of Allen and Feldman, in r²SCAN+rVV10 without spin, by our plane-wave PAW DFT code. That relaxed the cell's atoms again at its volume, to 0.003 eV/Å, and found its force constants by perturbation theory, at 500 eV and Γ. They were interpolated to 4×4×4 wavevectors, with the long-ranged forces of the Born charges. A mode's diffusivity sums its couplings to the others by the heat flux, and we gave that sum's delta function a Gaussian's standard deviation of 1.2 meV, which is four spacings of the lower half of the modes. The modes have Bose–Einstein statistics, and the structure is frozen at every temperature. Anharmonicity, the long free paths of sound waves, any electrons' heat and a film's interfaces are left out.", "known_error": "It usually reads low, and it failed its check on films. For about 55 bulk oxide glasses at room temperature, it gave a median 0.8 of the measured value, and 0.65 to 1.1 for eight in ten. About a quarter of those were measured as diffusivities, which we multiplied by our own heat capacities. For 19 oxide and nitride films the median was 0.8 too, but that range was 0.5 to 1.6, and it predicted the changes between one laboratory's films no better than assuming none. In–Zn and In–Ga–Zn oxides read 0.45 to 0.75, and no oxide of Hf or Zr could be checked. Other temperatures are nearly unchecked, and the cold values can be much lower still, as Si₃N₄'s was at 100 K.", "at_300_k_w_per_m_k": 1.11, "along_x_y_and_z_at_300_k_w_per_m_k": [1.16, 1.09, 1.06], "by_temperature_w_per_m_k": {"100 K": 0.508, "150 K": 0.739, "200 K": 0.904, "250 K": 1.02, "300 K": 1.11, "400 K": 1.21, "500 K": 1.27, "600 K": 1.31}}, "dielectric_response": {"method": "Perturbation theory in r²SCAN+rVV10 by our DFT code, on a shifted 2×2×2 mesh, with the ions' part from the harmonic modes at Γ. One soft mode can dominate that part in a cell.", "known_error": "These weren't themselves checked against measurements. In 356 oxide cells both constants were a median 2% above those of a method in VASP, whose static constant erred by about 25% against measured oxides. That one was 1.6 to 1.8 times too high for five of nine films with much La or Zr, and only 0.4 to 0.6 of the four highest measured constants, those of Nb₂O₅, SrTa₂O₆, LaLuO₃ and a bismuth borate.", "electronic_dielectric_constant": 5.02, "static_dielectric_constant": 28.7, "mean_born_charges_e": {"O": -2.54, "Si": 3.99, "Ti": 5.12, "Zr": 5.36}}, "notes_on_the_results": {"remarks": ["One melt gave no relaxation. The relaxation stalled."]}, "run_times": ["r²SCAN+rVV10 relaxation, perturbation theory with a field and Allen–Feldman sums in our DFT code (99 atoms): 548 s on 16 vCPUs (AMD EPYC)."]}